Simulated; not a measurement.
{"fragment": "N2", "formula": "N2", "covered_by": "CH3*, 6 in the cell, or 5.9 a nm²", "face": "Ru(0001)", "about": "Part of a network of reactions for the thermal atomic layer deposition of Ru on itself. The slab was cut from the crystal at rev-vdW-DF2's lattice (a = 2.711, c = 4.276 Å), and is 6.4 Å thick, with its lowest 50% of atoms held. In rev-vdW-DF2's tests of this slab with Cl, CO and an adatom, a finer k-mesh than the energies' moved an energy of adsorption by up to 0.01 eV (0.5%), a wider cell (where the site was the same) by 0.01 eV (0.6%), and more held layers by 0.07 eV (3.3%), where the percentages are of those energies' mean size.", "method": "Plane-wave PAW DFT in our DFT code. rev-vdW-DF2 made the structures and vibrations, from starts that learned potentials proposed, and r²SCAN+rVV10, optB88-vdW and RPBE are single points on those structures. optB88-vdW is close kin to rev-vdW-DF2, so their agreement shows little. RPBE has no dispersion, so it binds large fragments too weakly, to the slab and to each other. A star marks what is adsorbed. Energies are electronic, with no zero-point energy unless they say so. PET-MAD ran with D3 dispersion. The slab is Ru64, with its lowest 32 atoms held, in a cell of 1.02 nm² by 22.5 Å, with a dipole correction. Its k-mesh is 2×2 shifted for structures and 3×3 shifted for energies, which are extrapolated from a Gaussian smearing of 0.2 eV. Each energy had a search for lower electronic states. rev-vdW-DF2's also tested for a magnet, and the other methods have spin only where it found one. In a bond or a structure the slab's atoms are marked (s) and the layer's (l), and z is from the slab's highest atom under the layer alone. Atoms count as bonded within 1.22 times the sum of their covalent radii plus 0.1 Å, and hollows of different stacking aren't told apart. Wavenumbers are with the slab held still, so by the reduced mass the stretch of a bond to one of its atoms is too low, by up to about half where that atom is much the lighter. The layer is held still too, so the stretch of a heavy atom's bond to one of its light atoms can be several times too low. The layer's copies are spectators, and whatever the equation names is added to them. Every structure has that same count, which stay whole on the slab but are arranged anew, and its energy is taken against the layer alone, as its own search arranged it, which needn't be the lowest way. What is added can squeeze the spectators into the rest of a small cell, which can cost more than on a wide face at this coverage. Only a metal atom that is added, bare or in a complex, may bond to spectators, and not if one of its ligands is their like. Any other bond to one counts as another species, and so as another step. Whether such a layer would form, or last at a process's temperature, isn't tested here.", "the_layer_alone_in_rev-vdW-DF2": {"copies_by_their_bonds": {"C to 3 Ru": 4, "C to 2 Ru": 2}}, "known_errors": ["Against 9 binding energies of H, O and small molecules on Ru, Rh and Ir, derived from measurements, the mean absolute error was 0.33 eV (29% of the mean size) in rev-vdW-DF2, 0.49 (43%) in r²SCAN+rVV10, 0.33 (29%) in optB88-vdW and 0.29 (25%) in RPBE. In rev-vdW-DF2, all of them were too strong. RPBE's error is mostly that of NH₃ and two alkanes, which it binds too weakly or not at all. In rev-vdW-DF2, 7 differences between them of over 0.2 eV (0.61 on average) were 25% off, and 100% had the right sign. So rev-vdW-DF2 missed our pass mark (0.2 eV and 25%, with differences under 50% off and 85% right in sign). Trends between faces are barely tested. No measured case had a halogen, a precursor or a large ligand, or was on Mo or a compound.", "That check is of clean faces. Among spectators only two values were checked, water's binding among O on Ru and CO's barrier to burning among O on Rh (with 0.44 of a layer, against the measured 0.5), and the mean absolute error was 0.18 eV (20% of the mean size) in rev-vdW-DF2, 0.33 (37%) in r²SCAN+rVV10, 0.18 (21%) in optB88-vdW and 0.27 (30%) in RPBE. These are too few for a pass.", "A lower arrangement may exist. A fragment that is no step's reactant has seldom had such a start.", "Of 161 random states and tops on covered faces, a search twice as long from another seed found one lower by over 0.1 eV for 29 (18%), by 1.12 eV at most, and only a higher one for 25. It found one for 1 of the 2 that had none.", "In 14 random cases with no spin in the narrower cells, VASP's r²SCAN+rVV10 gave the saddles' heights over their two ends within 0.008 eV of this program's on average (1.0% of their mean size), and 0.04 eV at worst."], "search": "The learned potential PET-MAD relaxed 72 starts, and then 32 changes to the lowest. Another learned potential relaxed the lowest again. DFT relaxed 5 of the proposed structures.", "reaction": "N2(g) → N2*", "its_energy_eV": {"covered": {"rev-vdW-DF2": -0.92, "r²SCAN+rVV10": -0.99, "optB88-vdW": -0.98, "RPBE": -0.41, "range": "0.58 eV, 70% of their mean size (0.07 eV without RPBE)", "signs": "agree"}, "clean": {"rev-vdW-DF2": -0.74, "r²SCAN+rVV10": -0.84, "optB88-vdW": -0.73, "RPBE": -0.31}}, "rise_from_the_clean_face_eV": {"rev-vdW-DF2": -0.18, "r²SCAN+rVV10": -0.15, "optB88-vdW": -0.25, "RPBE": -0.1, "range": "0.15 eV, 88% of their mean size (0.10 eV without RPBE)", "signs": "agree"}, "in_rev-vdW-DF2": {"bonded": "N to 1 Ru", "bonded_on_the_clean_face": "N to 1 Ru", "bonds_to_the_slab_Å": {"N2–Ru(s)": [1.94]}, "own_bonds_Å": {"N1–N2": 1.13}, "bader_charge_e": -0.34, "bader_charges_e": {"N1": -0.04, "N2": -0.3}, "work_function_eV": {"the_layer_alone": 3.84, "with_it": 4.25}, "wavenumbers_cm-1": "76 82 359 364 374 2058", "to_the_nearest_spectators_Å": ["N2–H(l) 2.76", "N2–H(l) 3.10", "N2–H(l) 3.11"], "structure_Å": "N1 0.00 0.00 3.12; N2 -0.01 -0.03 1.99; Ru(s) -0.01 -0.11 0.06; H(l) -2.41 -1.32 2.44; H(l) -1.35 2.77 2.10; H(l) 3.06 -0.43 2.14"}, "run_times": ["a search for a fragment's layers with the learned potential PET-MAD (120 atoms): 2,572 s on 16 vCPUs (AMD EPYC).", "anneals by molecular dynamics, and relaxations with a learned potential, and not DFT (88 atoms): 100 s on one shared H100.", "relaxations with a learned potential, and not DFT, 2 runs (88 to 90 atoms): 2 s each on one shared H100.", "rev-vdW-DF2 relaxation of a slab in our DFT code, 9 runs (88 to 90 atoms): 51 to 123 s each on 16 vCPUs (AMD EPYC).", "rev-vdW-DF2 single point on a slab in our DFT code, with a search for lower electronic states, 3 runs (88 to 90 atoms): 33 to 358 s each on 16 vCPUs (AMD EPYC, Intel Xeon).", "a search for a fragment's poses with the learned potential PET-MAD (66 atoms): 91 s on 16 vCPUs (AMD EPYC).", "a search for a fragment's poses among spectators with the learned potential PET-MAD (90 atoms): 433 s on 16 vCPUs (AMD EPYC).", "r²SCAN+rVV10 single point on a slab in our DFT code, with a search for lower electronic states, 2 runs (88 to 90 atoms): 124 to 145 s each on 16 vCPUs (AMD EPYC).", "optB88-vdW single point on a slab in our DFT code, with a search for lower electronic states, 2 runs (88 to 90 atoms): 43 to 105 s each on 16 vCPUs (AMD EPYC, Intel Xeon).", "RPBE single point on a slab in our DFT code, with a search for lower electronic states, 2 runs (88 to 90 atoms): 45 to 60 s each on 16 vCPUs (AMD EPYC, Intel Xeon).", "rev-vdW-DF2 force constants of an adsorbate by finite differences in our DFT code (90 atoms): 192 s on 16 vCPUs (Intel Xeon)."]}